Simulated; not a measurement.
{"formula": "ZrCo4Pt", "space_group": "F-43m", "property": "electric field gradients and quadrupole couplings", "method": {"name": "r²SCAN", "program": "dft", "known_error": "In our tests on 74 crystals, none a known magnet or with a U, 83 quadrupole couplings lay typically 10% from the measured ones, but small ones can be far off, and in four salts with nearly degenerate d orbitals Fe's Mössbauer splittings were mostly 1.6 to 3 times too large."}, "notes": ["The gradients are for atoms at rest. Vzz is the tensor's principal value of largest size. A coupling is the size of eQVzz/h, for the isotope's tabulated quadrupole moment Q (Stone, IAEA, INDC(NDS)-0833, 2021).", "Spin–orbit coupling is left out, which can move the gradients at and beside Pt. In our tests it moved some heavy elements' by next to nothing, and Bi's in Bi₂Se₃ by over half.", "The gradients are those of the magnetic state, whose order, uneven filling of the orbitals or slight distortion can give a site a gradient or an asymmetry that the structure's symmetry forbids. Where it makes a site's atoms differ, the largest is given. An NQR line leaves out the hyperfine field of that order, which would split it.", "The remaining notes are on the crystal's structure and ground state.", "r²SCAN puts the magnetic metals Cr, Fe and Co too low in energy beside many of their compounds, so one that has been made can seem unstable, most of all where that element is among its competing phases.", "r²SCAN can give a metal moments that are too large, or that the real one lacks, and can choose the wrong order."], "values": {"sites": {"Zr": {"Vzz_1e21_V_per_m2": 0.0}, "Co": {"Vzz_1e21_V_per_m2": -3.85, "asymmetry": 0.0, "Vzz_axis": "along ⟨111⟩", "isotope": "59Co", "quadrupole_coupling_size_MHz": 39.1, "highest_NQR_line_MHz": 8.39}, "Pt": {"Vzz_1e21_V_per_m2": 0.0}}}, "structure": {"cell": {"a": 6.797}, "sites": [["Zr", "4a", 0, 0, 0], ["Co", "16e", 0.6246, 0.6246, 0.6246], ["Pt", "4c", 0.25, 0.25, 0.25]], "relaxed_in": "r²SCAN", "starting_structure": "a calculated one from the Alexandria database"}, "ground_state": {"method": "r²SCAN", "program": "dft", "energy_above_hull_meV_per_atom": 80, "magnetic_order": "ferromagnetic"}, "notes_on_the_results": {"notes": ["Among the atoms of Co, Vzz lies along 4 different directions.", "By Löwdin's projections, Co's d orbitals hold 7.73 electrons, and dxy + dx²−y² − (dxz + dyz)/2 − dz² is +0.02, with z along the axis of Vzz. These counts move charge from anions to cations, so they compare only between sites with like neighbours, and to about 0.03 electron. A positive imbalance makes Vzz more positive, but uneven p orbitals, which aren't counted, often outweigh it."]}, "run_times": {"this_property": ["r²SCAN single point with electric field gradients (6 atoms, 17×17×17 k-mesh, spin-polarised): 36 s on 16 vCPUs (AMD EPYC).", "r²SCAN single point with electric field gradients (6 atoms, 13×13×13 k-mesh, spin-polarised): 81 s on 4 vCPUs (AMD EPYC).", "r²SCAN single point (6 atoms, 10×10×10 k-mesh, spin-polarised): 49 s on 4 vCPUs (AMD EPYC).", "Together these used 18 vCPU-minutes."]}}